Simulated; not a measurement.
{"material": "amorphous SiO₂/largely crystalline HfO₂ with an oxide layer of 75% Ho and 25% Ti", "family": "dipole layers between amorphous silica and largely crystalline hafnia", "design": {"dopant": "Ti", "codopant": "Ho", "share": 75}, "added_cations_1e14_per_cm2": {"Ho": 5.44, "Ti": 1.81}, "method": "Learned potentials made this structure. NEP89 quenched the two films, and PET-MAD relaxed them, and then, with every mass set to 25 u, melted the middle of the stack at 5000 K, held it at 3200 K for 4.5 ps, cooled it to 1400 K in 9 ps and then to 100 K, and relaxed it. r²SCAN in our DFT code at 500 eV (PAW, Γ point, dipole correction) then relaxed it for up to 12 steps, towards 0.12 eV/Å. Atoms tagged 0 stayed where the potentials put them, and those tagged 2 moved as one body. The undoped stacks' and crystalline oxides' values were calculated beforehand in our DFT code, with the same PAW files. A threshold shift is the vacuum step of a blank, which is the same stack with a layer of HfO₂, less this stack's. The learned potential is poor for open 4f shells, so it melted Y in place of Ho, and only the DFT relaxation tells the two apart. There Ho is trivalent, with its 4f electrons held in the core, so their levels are left out of the gap.", "check_against_measurements": "This method missed its check: for six elements, differences between mean shifts were 0.32 V off, where 0.25 was allowed and predicting no change gives 0.44. That supports a large change's direction, and not its size. The other quantities are unchecked. No measured shift was compared for Ho. Measured with Ti alone, in other stacks: about +0.25 V for 1 nm of its oxide (Maeng et al., Applied Physics Letters 96, 082905, 2010).", "limits": "There is no silicon channel, gate metal or fixed charge, and the layer was put at the interface by hand. The potentials have no explicit long-range electrostatics. PET-MAD's energies favour large dipoles more than r²SCAN's do, so it probably exaggerates differences between layers. The slab's free faces can set its gap. The melt's height is fixed by an assumed volume for each oxide, which the added thickness mostly repeats.", "note": "This is one small glass. Its step scatters from glass to glass by 0.6 to 1.2 V, depending on the layer, so only the mean of many is a prediction. A state's shares are as our DFT code divides it among the atoms, and another division would give other shares.", "caution": "Some of these results are doubtful; see the notes after them.", "zero_of_the_shifts": "The blank only adds HfO₂ to HfO₂, which should shift nothing, yet its vacuum step lies 0.26 ± 0.05 V from that of the stack with no layer, for an unknown cause. So the zero of these shifts is unsure by about that much, and those from the blank were mostly more negative than the measured ones. This layer's mean shift is negative from the blank and positive from the stack with no layer, so the calculation doesn't show which way it moves a threshold.", "threshold_shift_of_all_cells_V": {"mean": -0.199, "standard_error": 0.074, "cells": 127, "mean_from_the_stack_with_no_layer": 0.061}, "r2SCAN": {"vacuum_step_hafnia_less_silica_eV": -1.214, "slab_gap_eV": 3.74, "highest_filled_state_shares": {"O": 0.95, "Si": 0.01, "Hf": 0.01, "Ti": 0.0, "Ho": 0.03}, "lowest_empty_state_shares": {"O": 0.21, "Si": 0.0, "Hf": 0.04, "Ti": 0.72, "Ho": 0.02}, "threshold_shift_V": 0.188, "largest_force_left_eV_per_angstrom": 0.064, "dopants": {"Ho": {"effective_coordination_number": 4.95, "oxygen_bond_angstrom": 2.222, "share_of_its_oxygens_on_Si": 0.52, "share_of_its_oxygens_on_Hf": 0.43}, "Ti": {"effective_coordination_number": 4.1, "oxygen_bond_angstrom": 1.835, "share_of_its_oxygens_on_Si": 0.44, "share_of_its_oxygens_on_Hf": 0.44}}, "Si_O_Si_bridges": 40, "oxygens_on_one_Si": 16, "O_O_bonds": 0}, "structure_from_the_learned_potentials": {"cell_angstrom": [10.5, 10.5, 29.0], "elements": "O Si O Si O O O O O O Si O Si O O O O Si O Si O O O Si O O Si O O O O Si Si Si O O Si O Si O O O O O O O Si Si Si O Si O Si Si O Si O O O O Si O Si Si O O O O O O Si O O Hf O O O O O O O Hf O O Hf O O Hf Hf Hf Hf O O O O O Hf O O O O O Hf O Hf Hf Hf O Hf O Hf Hf O O O Hf O Hf Hf O O O O Hf O O O O O O Hf O O Hf O O Hf O O Hf Hf O O O O O O O Ti Ho O O Ho Ho O Ho O Ho O Ti O Ho O O O", "tags": "100011000101101101011011100110011111000111001110001001111000010000000100112112122211122211122211212112212121122112112112212212222112221121122211111111111111111111111", "positions_angstrom": [[1.017, 3.342, 10.138], [8.499, 0.38, 6.393], [6.005, 5.307, 7.985], [9.253, 5.872, 6.928], [8.246, 4.678, 12.666], [6.754, 3.78, 10.096], [2.183, 1.842, 8.173], [8.112, 10.235, 7.836], [0.698, 2.908, 6.253], [6.389, 8.784, 9.091], [9.8, 2.844, 7.1], [10.124, 5.638, 10.346], [1.005, 1.951, 9.287], [5.594, 0.103, 7.366], [2.237, 5.729, 9.997], [9.085, 10.222, 12.17], [1.512, 9.627, 7.842], [6.228, 7.6, 10.162], [10.091, 1.973, 8.437], [9.148, 6.826, 9.803], [4.278, 4.216, 9.543], [7.318, 10.379, 5.381], [6.4, 0.736, 9.857], [3.032, 0.757, 16.308], [5.752, 3.338, 13.183], [7.854, 5.862, 6.095], [1.434, 7.113, 6.078], [1.063, 9.283, 11.942], [2.625, 8.726, 9.821], [1.994, 0.681, 5.813], [9.397, 4.352, 7.466], [2.152, 9.94, 10.85], [8.274, 0.858, 13.004], [1.028, 4.868, 10.685], [9.739, 7.85, 13.089], [4.845, 6.782, 9.876], [5.011, 2.874, 6.178], [5.503, 6.865, 5.877], [4.252, 7.87, 5.885], [7.591, 6.638, 10.331], [5.21, 3.975, 15.903], [1.254, 0.672, 10.25], [9.069, 6.907, 8.191], [4.816, 9.271, 5.169], [9.632, 8.255, 10.42], [3.929, 5.452, 11.891], [2.742, 5.446, 13.03], [2.5, 8.381, 8.234], [2.096, 2.129, 6.569], [8.59, 2.023, 6.37], [3.836, 5.573, 10.299], [5.71, 4.23, 5.597], [5.738, 3.947, 8.861], [9.949, 8.887, 11.883], [5.834, 5.753, 14.112], [5.057, 4.337, 14.317], [1.358, 4.802, 12.302], [1.685, 7.072, 7.698], [0.053, 6.23, 5.96], [9.991, 10.393, 6.087], [1.025, 9.971, 6.312], [4.598, 0.927, 16.115], [6.66, 10.376, 8.548], [6.28, 5.552, 6.384], [3.852, 8.416, 7.352], [5.303, 1.534, 5.296], [3.381, 3.003, 6.144], [5.571, 2.79, 7.722], [1.128, 8.597, 5.484], [0.937, 7.635, 16.141], [5.718, 0.02, 5.743], [2.946, 6.941, 5.393], [4.846, 7.706, 19.681], [8.367, 9.197, 18.282], [6.412, 9.217, 22.011], [7.992, 0.047, 16.527], [7.942, 7.686, 19.586], [6.41, 3.97, 22.012], [2.773, 0.156, 17.931], [8.163, 3.644, 23.823], [8.162, 8.895, 23.824], [4.66, 5.084, 22.306], [3.425, 4.436, 14.104], [10.061, 0.071, 18.018], [9.887, 1.321, 19.699], [9.911, 9.218, 22.007], [1.169, 1.202, 23.77], [8.161, 10.333, 22.297], [9.92, 6.392, 16.512], [2.71, 1.385, 19.656], [4.68, 4.042, 17.852], [9.914, 1.244, 21.816], [4.663, 1.202, 23.77], [2.909, 3.971, 22.013], [4.471, 0.246, 20.056], [6.786, 0.33, 13.398], [4.663, 10.332, 22.298], [3.105, 2.785, 18.274], [1.16, 3.642, 23.831], [0.845, 2.574, 19.125], [10.11, 5.235, 18.099], [6.412, 6.494, 21.821], [2.911, 7.748, 23.402], [8.142, 5.244, 20.228], [2.911, 2.495, 23.398], [1.273, 3.538, 17.309], [9.912, 2.498, 23.398], [1.199, 0.152, 20.196], [1.157, 9.154, 17.456], [1.157, 8.895, 23.825], [1.161, 5.082, 22.305], [9.762, 6.391, 19.704], [0.108, 10.006, 15.6], [2.914, 1.248, 21.81], [8.34, 10.36, 20.163], [2.988, 6.384, 19.551], [4.657, 3.642, 23.826], [6.437, 6.349, 19.744], [4.49, 9.206, 18.466], [9.915, 3.967, 22.012], [8.154, 1.205, 23.768], [1.176, 5.721, 20.202], [1.168, 6.454, 23.774], [1.16, 10.334, 22.297], [6.063, 5.592, 17.955], [2.916, 6.498, 21.818], [2.91, 9.222, 22.016], [9.911, 6.494, 21.821], [8.163, 6.454, 23.776], [9.064, 1.511, 14.276], [6.597, 1.23, 19.668], [6.41, 1.244, 21.812], [4.663, 8.892, 23.824], [6.412, 7.746, 23.402], [0.621, 4.808, 15.722], [8.246, 2.293, 19.37], [9.912, 7.75, 23.4], [4.606, 5.172, 20.134], [9.975, 2.61, 16.523], [6.41, 2.497, 23.396], [8.163, 5.084, 22.303], [4.662, 6.451, 23.78], [5.192, 8.426, 16.793], [6.424, 10.059, 18.475], [2.889, 5.216, 17.918], [8.295, 7.648, 16.948], [2.417, 6.901, 13.548], [8.074, 2.052, 11.935], [7.103, 3.559, 11.917], [6.163, 10.026, 15.506], [8.552, 5.639, 15.21], [2.605, 8.147, 18.53], [5.581, 10.345, 11.601], [6.446, 6.686, 16.063], [2.578, 9.819, 15.656], [7.565, 6.896, 13.111], [3.446, 10.385, 11.662], [1.402, 8.599, 14.231], [6.196, 8.242, 11.658], [9.563, 0.837, 16.089], [10.301, 8.033, 18.546], [9.601, 3.85, 14.571], [2.023, 2.006, 16.107], [5.613, 2.676, 18.879], [6.862, 8.215, 14.558]]}, "structure_after_r2SCAN": {"cell_angstrom": [10.5, 10.5, 29.0], "elements": "O Si O Si O O O O O O Si O Si O O O O Si O Si O O O Si O O Si O O O O Si Si Si O O Si O Si O O O O O O O Si Si Si O Si O Si Si O Si O O O O Si O Si Si O O O O O O Si O O Hf O O O O O O O Hf O O Hf O O Hf Hf Hf Hf O O O O O Hf O O O O O Hf O Hf Hf Hf O Hf O Hf Hf O O O Hf O Hf Hf O O O O Hf O O O O O O Hf O O Hf O O Hf O O Hf Hf O O O O O O O Ti Ho O O Ho Ho O Ho O Ho O Ti O Ho O O O", "tags": "100011000101101101011011100110011111000111001110001001111000010000000100112112122211122211122211212112212121122112112112212212222112221121122211111111111111111111111", "positions_angstrom": [[1.02, 3.333, 10.132], [8.499, 0.38, 6.393], [6.005, 5.307, 7.985], [9.253, 5.872, 6.928], [8.291, 4.57, 12.603], [6.8, 3.772, 10.042], [2.183, 1.842, 8.173], [8.112, 10.235, 7.836], [0.698, 2.908, 6.253], [6.408, 8.772, 9.066], [9.8, 2.844, 7.1], [10.125, 5.62, 10.33], [1.005, 1.943, 9.286], [5.594, 0.103, 7.366], [2.242, 5.72, 9.96], [9.103, 10.146, 12.17], [1.512, 9.627, 7.842], [6.229, 7.6, 10.146], [10.091, 1.973, 8.437], [9.149, 6.807, 9.797], [4.288, 4.205, 9.551], [7.318, 10.379, 5.381], [6.364, 0.717, 9.859], [3.09, 0.667, 16.166], [5.767, 3.225, 13.087], [7.854, 5.862, 6.095], [1.434, 7.113, 6.078], [1.072, 9.238, 11.919], [2.621, 8.715, 9.817], [1.994, 0.681, 5.813], [9.397, 4.352, 7.466], [2.149, 9.93, 10.843], [8.274, 0.8, 12.95], [1.038, 4.865, 10.662], [9.76, 7.748, 13.027], [4.851, 6.778, 9.842], [5.011, 2.874, 6.178], [5.503, 6.865, 5.877], [4.252, 7.87, 5.885], [7.595, 6.63, 10.339], [5.245, 3.876, 15.801], [1.249, 0.662, 10.249], [9.069, 6.907, 8.191], [4.816, 9.271, 5.169], [9.647, 8.24, 10.382], [3.933, 5.472, 11.861], [2.765, 5.396, 13.01], [2.5, 8.381, 8.234], [2.096, 2.129, 6.569], [8.59, 2.023, 6.37], [3.839, 5.577, 10.275], [5.71, 4.23, 5.597], [5.738, 3.947, 8.861], [9.965, 8.823, 11.861], [5.872, 5.647, 14.0], [5.09, 4.234, 14.219], [1.371, 4.797, 12.274], [1.685, 7.072, 7.698], [0.053, 6.23, 5.96], [9.991, 10.393, 6.087], [1.025, 9.971, 6.312], [4.656, 0.828, 15.979], [6.66, 10.376, 8.548], [6.28, 5.552, 6.384], [3.852, 8.416, 7.352], [5.303, 1.534, 5.296], [3.381, 3.003, 6.144], [5.571, 2.79, 7.722], [1.128, 8.597, 5.484], [0.918, 7.602, 16.014], [5.718, 0.02, 5.743], [2.946, 6.941, 5.393], [4.869, 7.598, 19.533], [8.402, 9.105, 18.144], [6.436, 9.117, 21.855], [8.057, -0.075, 16.383], [7.956, 7.589, 19.433], [6.433, 3.87, 21.856], [2.81, 0.076, 17.786], [8.186, 3.544, 23.667], [8.186, 8.796, 23.668], [4.684, 4.985, 22.15], [3.456, 4.319, 14.009], [10.097, -0.009, 17.876], [9.913, 1.236, 19.552], [9.934, 9.118, 21.852], [1.192, 1.102, 23.615], [8.184, 10.233, 22.142], [9.948, 6.306, 16.354], [2.741, 1.292, 19.506], [4.72, 3.962, 17.754], [9.938, 1.144, 21.66], [4.686, 1.102, 23.614], [2.932, 3.872, 21.857], [4.499, 0.121, 19.91], [6.799, 0.262, 13.369], [4.686, 10.232, 22.142], [3.128, 2.71, 18.148], [1.183, 3.542, 23.675], [0.87, 2.474, 18.967], [10.148, 5.157, 17.944], [6.435, 6.395, 21.665], [2.934, 7.648, 23.246], [8.173, 5.147, 20.072], [2.934, 2.395, 23.242], [1.317, 3.453, 17.161], [9.935, 2.398, 23.243], [1.227, 0.057, 20.037], [1.182, 9.082, 17.354], [1.18, 8.795, 23.669], [1.185, 4.983, 22.149], [9.788, 6.295, 19.554], [0.192, 10.0, 15.454], [2.937, 1.148, 21.654], [8.367, 10.256, 20.006], [3.008, 6.29, 19.4], [4.681, 3.542, 23.67], [6.473, 6.251, 19.595], [4.516, 9.093, 18.326], [9.938, 3.867, 21.856], [8.178, 1.105, 23.612], [1.201, 5.618, 20.048], [1.191, 6.355, 23.618], [1.184, 10.234, 22.141], [6.12, 5.489, 17.812], [2.939, 6.398, 21.662], [2.933, 9.123, 21.86], [9.934, 6.394, 21.665], [8.187, 6.354, 23.62], [9.067, 1.495, 14.187], [6.618, 1.114, 19.515], [6.433, 1.145, 21.656], [4.686, 8.792, 23.668], [6.436, 7.646, 23.247], [0.648, 4.739, 15.562], [8.259, 2.18, 19.211], [9.935, 7.65, 23.244], [4.624, 5.06, 19.961], [10.023, 2.558, 16.391], [6.433, 2.397, 23.24], [8.187, 4.984, 22.147], [4.685, 6.352, 23.624], [5.24, 8.294, 16.673], [6.45, 9.97, 18.29], [2.919, 5.135, 17.766], [8.324, 7.544, 16.826], [2.475, 6.83, 13.596], [8.068, 1.944, 11.83], [7.133, 3.474, 11.849], [6.22, 9.903, 15.439], [8.56, 5.561, 15.076], [2.628, 8.059, 18.394], [5.571, 10.324, 11.602], [6.486, 6.58, 15.939], [2.657, 9.719, 15.522], [7.601, 6.799, 13.028], [3.447, 10.372, 11.648], [1.457, 8.556, 14.148], [6.186, 8.234, 11.639], [9.612, 0.776, 15.979], [10.332, 7.962, 18.438], [9.617, 3.777, 14.449], [2.078, 1.916, 15.971], [5.612, 2.557, 18.764], [6.911, 8.115, 14.459]]}, "notes_on_the_results": {"known_limit": "Where our DFT code holds a lanthanide's 4f shell in the core, it uses pslibrary's PAW files with an added f projector. That projector was set by agreement with VASP, so a repeat in VASP isn't wholly independent. "}, "run_times": ["melt and quench of 2 cells with the learned potential PET-MAD, 64 runs (165 atoms): 2,099 to 6,058 s each on 4 vCPUs (AMD EPYC, Intel Xeon).", "r²SCAN relaxation in our DFT code, 128 runs (165 atoms): 140 to 911 s each on 16 vCPUs (AMD EPYC, Intel Xeon).", "HSE06 single point in our DFT code, 4 runs (165 atoms): 481 to 736 s each on 16 vCPUs (AMD EPYC)."]}